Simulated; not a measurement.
{"formula": "Rb2Pm2PaSe6", "space_group": "C2/m", "property": "effective masses", "method": {"name": "r²SCAN+rVV10 without spin–orbit coupling or phonons, as the bare bands' conductivity masses, averaged over each edge's carriers at 300 K", "program": "Our DFT code and BoltzTraP2 26.3.1", "known_error": "We have no test on magnets or on bands as narrow as its holes', whose masses depend strongly on the functional, and whose real carriers often hop as small polarons."}, "notes": ["A carrier's mass is the harmonic mean over directions.", "The distance to the next band is the least at one k-point, among the states within 0.1 eV of the edge.", "A density-of-states mass is that of one band with both spins which would hold as many carriers.", "Real 4f levels, which are left out, can lie within the gap, and then take the place of a band edge.", "The moments are held in their order, which a real crystal may have lost at 300 K. Another order, even of nearly the same energy, can halve or double a heavy mass.", "Values are capped at 50 mₑ. A heavier mass is only rough, and the interpolation's noise can make it far too light.", "In reality an actinide's 5f bands are much changed by spin–orbit coupling and by correlation, which are left out, so the figures for any edge that is made of them are only a rough guide.", "Coordinates of k are in the reciprocal axes of the conventional cell.", "The remaining notes are on the crystal's structure and ground state.", "Few compounds of Pa have been made, so a missing competing phase is likelier than usual.", "Pm is calculated as trivalent, with its 4f electrons held in the core, so their moment and levels are left out. Its PAW file is pslibrary's, regenerated with an added f projector that was set by agreement with VASP.", "A partly filled 5f shell has several states in r²SCAN, and a calculation can end in one that is up to 0.1 eV per atom above the lowest, with another gap and another ranking of the magnetic orders.", "r²SCAN puts the filled 5f levels of protactinium too high and the empty ones too low, so the real gap may be much wider than r²SCAN's.", "The ground state's values with spin–orbit coupling are our DFT code's without it, plus the changes that VASP finds in r²SCAN, since our DFT code can't add it with our PAW files that hold 4f electrons in the core.", "r²SCAN+rVV10 can choose the wrong magnetic order, or give one to a crystal that really has none."], "caution": "Some of these results are doubtful; see the notes after them.", "structure": {"cell": {"a": 7.364, "b": 12.717, "c": 8.408, "beta": 107.24}, "sites": [["Rb", "4g", 0, 0.1692, 0], ["Pm", "4h", 0, 0.3337, 0.5], ["Pa", "2c", 0, 0, 0.5], ["Se", "4i", 0.258, 0, 0.3025], ["Se", "8j", 0.2297, 0.163, 0.6978]], "relaxed_in": "r²SCAN+rVV10", "starting_structure": "a calculated one from the Alexandria database"}, "values": {"electron_mass_mₑ": 1.6, "electron_masses_by_direction_mₑ": {"at 4° from the normal to the bc plane": 1.4, "along b": 1.6, "at 4° from c": 2.0}, "electron_density_of_states_mass_mₑ": 1.5, "effective_density_of_conduction_states_at_300_K_per_cm3": 4.4e+19, "conduction_bottom_at": "zone-boundary point k = (0, 1, 0)", "distance_to_the_next_conduction_band_of_its_spin_eV": 0.01, "distance_to_the_conduction_bottom_of_the_other_spin_eV": 0.08, "hole_mass_mₑ": "over 50", "hole_masses_by_direction_mₑ": {"along a": 42, "along b": "over 50", "normal to the ab plane": "over 50"}, "hole_density_of_states_mass_mₑ": 12, "effective_density_of_valence_states_at_300_K_per_cm3": 1e+21, "valence_top_at": "Γ", "distance_to_the_next_valence_band_of_its_spin_eV": 1.79, "distance_to_the_valence_top_of_the_other_spin_eV": 1.76}, "ground_state": {"method": "r²SCAN+rVV10", "program": "our DFT code", "energy_above_hull_meV_per_atom": 8, "magnetic_order_without_4f_moments": "ferromagnetic", "kind_of_order_is_decided_in_this_method": false}, "notes_on_the_results": {"notes": ["Holes, whose edge lies at Γ: 41.8 mₑ along a, 64 along b and 570 normal to the ab plane, with a harmonic mean of 73. Their density-of-states mass, that of one band with both spins which would hold as many carriers as all their valleys do, is 11.9 mₑ. At the edge's own wavevector, the next band of its spin lies 1.85 eV lower. Among the states within 0.1 eV of the edge, that vertical distance falls to about 1.79 eV. The other spin's edge lies about 1.76 eV lower.", "HSE06 puts the valence top at zone-boundary point k = (0, 1, 0), so the holes' masses may differ from these.", "The gap of these bands, 0.72 eV, is well under HSE06's, 2.05, so their edges may be other states than the real ones, or have other shapes.", "The remaining notes are on the crystal's structure and ground state.", "The ground state's moments on protactinium are the spins alone, without the orbital moments that spin–orbit coupling brings. The real moments on protactinium, and their order, may be quite different, or they may vanish.", "The magnetic order is undecided, since the lowest states are too close to rank with confidence."]}, "run_times": {"this_property": ["Our DFT code, r²SCAN+rVV10 single point with band energies, 5 runs (11 atoms, 100 k-points, spin-polarised): from 31 s (bands at 55 k-points) to 78 s (bands at 261 k-points) on 16 vCPUs (Intel Xeon), summing to 5.2 min.", "BoltzTraP2, band interpolation and Boltzmann transport (11 atoms, 10 bands, 572 irreducible k-points): 8 s on 4 vCPUs (AMD EPYC).", "Together these used 84 vCPU-minutes."]}}